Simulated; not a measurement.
{"formula": "Fe3W(PO4)6", "space_group": "R3", "property": "magnetic ground state among collinear orders", "method": {"name": "r²SCAN+U (U = 2.5 eV on Fe and 3 eV on W)", "program": "dft", "known_error": "On oxides and halides with a U in our tests, it told rightly whether a magnet has a net moment or is an antiferromagnet in 158 of 184, missed measured ordered moments by 0.3 μB on average, and gave an order to 10 of 11 that really have none. Its competing phases and elements may have used any of our builds. Put on one zero, their energies agreed within 0.13 meV per atom in nine of ten, but about one magnetic run in fifty ended in another state."}, "notes": ["The moments are spins alone, and a site's is that within a sphere whose radius is about 0.4 of its atom's shortest bond.", "A label such as Fe1 counts that element's sites, in the structure's order.", "The values with spin–orbit coupling rest on a further run, with no atom moved and the spins started along c. All the others leave it out."], "caution": "Some of these results are doubtful; see the notes after them.", "structure": {"cell": {"a": 8.485, "c": 21.909}, "sites": [["Fe", "3a", 0, 0, 0], ["Fe", "3a", 0, 0, 0.2186], ["Fe", "3a", 0, 0, 0.5057], ["W", "3a", 0, 0, 0.7196], ["P", "9b", 0.0031, 0.2845, 0.1115], ["P", "9b", -0.0013, 0.7152, 0.6084], ["O", "9b", -0.0077, 0.1788, 0.7686], ["O", "9b", 0.0681, 0.8525, 0.5562], ["O", "9b", 0.0058, 0.1916, 0.0529], ["O", "9b", 0.0862, 0.8605, 0.2674], ["O", "9b", 0.1864, 0.4537, 0.1202], ["O", "9b", 0.1513, 0.6656, 0.335], ["O", "9b", 0.1793, 0.4507, 0.8317], ["O", "9b", 0.1333, 0.6487, 0.6157]], "relaxed_in": "r²SCAN+U (U = 2.5 eV on Fe and 3 eV on W)", "starting_structure": "a calculated one from the Materials Project"}, "values": {"magnetic_order": "ferrimagnetic", "kind_of_order_is_decided_in_this_method": true, "net_moment_μB_per_formula_unit": 8.0, "magnetisation_T": 0.2, "site_moments_μB": {"Fe1": 4.07, "Fe2": 4.09, "Fe3": -3.92, "O2": 0.06, "O3": 0.21, "O4": 0.16, "O5": 0.04, "O7": 0.19, "O8": 0.22}, "spin_polarisation_at_fermi_level_percent": -100, "whole_band_gap_of_the_insulating_spin_eV": 2.92, "with_spin_orbit": {"sizes_of_spin_moments_μB": {"Fe": {"from": 3.92, "to": 4.08}, "O": {"from": 0.01, "to": 0.22}}, "net_spin_moment_μB_per_formula_unit": 8.0}, "without_it_on_the_same_k_points": {"sizes_of_spin_moments_μB": {"Fe": {"from": 3.92, "to": 4.09}, "O": {"from": 0.01, "to": 0.22}}, "net_spin_moment_μB_per_formula_unit": 8.0}, "list_of_orders": [{"order": "the ground state's order (spins opposed in none of the Fe1–Fe2 pairs at 4.79 Å, all of the Fe2–Fe3 pairs at 5.00 Å and none of the Fe1–Fe2 pairs at 5.51 Å)", "energy_meV_per_magnetic_atom": -110}, {"order": "spins opposed in all of the Fe1–Fe2 pairs at 4.79 Å, all of the Fe2–Fe3 pairs at 5.00 Å and none of the Fe1–Fe2 pairs at 5.51 Å", "energy_meV_per_magnetic_atom": -82}, {"order": "spins opposed in none of the Fe1–Fe2 pairs at 4.79 Å, all of the Fe2–Fe3 pairs at 5.00 Å and all of the Fe1–Fe2 pairs at 5.51 Å", "energy_meV_per_magnetic_atom": -82}, {"order": "parallel spins", "energy_meV_per_magnetic_atom": 0}]}, "ground_state": {"method": "r²SCAN+U", "program": "dft", "energy_above_hull_meV_per_atom": 83}, "notes_on_the_results": {"notes": ["By their coarse meshes of k-points, the list's energies can be several meV off.", "The polarisation is averaged over about 0.1 eV, and is negative since it favours the minority spin.", "Spins are parallel out to 4.79 Å, and opposed in all of the Fe2–Fe3 pairs at 5.00 Å and in none of the Fe1–Fe2 pairs at 5.51 Å.", "This is the lowest state found from 26 collinear starts. The list's distances and energies, per Fe, are from rougher runs with fewer k-points, on one structure close to the final one. With the two compared states relaxed and with the full k-points, this state lies 34 meV per Fe below parallel spins. The list leaves out further states, from −80 up.", "The Fe ions lie on a symmetry axis and, by a rough count from the net moment, may have their d level partly filled, and no run started from a Jahn–Teller distortion that alternates from ion to ion. So r²SCAN+U could have missed a gap that needs such a distortion, or an order of the orbitals or charges.", "The electrons with a U may settle in several states, and this is the lowest that a search found in this cell.", "The ground state's Fermi level lies about 0.4 eV below a gap of about 2.2 eV, with 3 holes between them for every 34 atoms. It is a half-metal, with its gap in the majority spin.", "The crystal comes out as a metal with its U, which suits insulators: a U favours moments, and an order of charges or orbitals that would open a gap can be missed."]}}